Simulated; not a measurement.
{"formula": "K2TlBSe3", "space_group": "P2_1/m", "property": "orbital make-up of the electronic states", "method": {"name": "r²SCAN+rVV10, with Löwdin's projections of the states", "program": "our DFT code", "known_error": "In our tests on 61 crystals, our DFT code and VASP agreed within 0.05 eV on a centre and 1 point on a share nine times in ten, but another choice of orbitals often changes a share by 10 to 60% of itself, and typically moves a centre by 0.1 eV, or by 0.3 for an early metal's d and 0.7 for a metal's p."}, "notes": ["Our DFT code projects the states on free atoms' orbitals, made orthogonal by Löwdin's method, and our own script averages over energy, so counts and shares are approximate.", "A shell's centre is the mean energy of the middle 80% of its filled states, over all its element's atoms, and its marks are the means around their 10% and 90% points. Its count includes its share of the bonds, so a formally empty shell has one too.", "Energies are from the valence-band top, and states are counted down to −17 eV. A shell may have gaps between its marks, so its centre is a mean and needn't be a level. Weight in a distant band can pull a mark far out, and the centre too.", "The shares of the highest filled and the lowest empty state are means over any states that are degenerate with them. Those within 0.3 eV can differ, since a flatter band nearby can outweigh that state.", "The rest of the states lies in shells that aren't named, such as most elements' outer s, or in no orbital, as between the atoms. Most metals' empty p shells aren't projected on, so their neighbours' counts and shares take in part of that weight.", "These states are calculated without spin–orbit coupling, which would split Se 4p and Tl 6p.", "The remaining notes are on the crystal's structure and ground state.", "The gap in r²SCAN+rVV10 is typically 20 to 30% too narrow, by our tests."], "structure": {"cell": {"a": 5.594, "b": 10.957, "c": 6.619, "beta": 96.46}, "sites": [["K", "4f", 0.2244, 0.0486, 0.316], ["Tl", "2e", 0.7147, 0.25, 0.9882], ["B", "2e", 0.1423, 0.25, 0.7218], ["Se", "2e", 0.8544, 0.25, 0.5231], ["Se", "4f", 0.2858, 0.095, 0.8259]], "relaxed_in": "r²SCAN+rVV10", "starting_structure": "a calculated one, made by putting other elements into a structure from the Materials Project or the Crystallography Open Database and relaxing it with the learned potential PET-OMat"}, "values": {"filled_shells": {"K 3p": {"electrons_per_atom": 6.0, "centre_eV": -13.6, "lower_mark_eV": -13.8, "upper_mark_eV": -13.4}, "Tl 6s": {"electrons_per_atom": 1.9, "centre_eV": -4.36, "lower_mark_eV": -5.9, "upper_mark_eV": -0.6}, "Tl 6p": {"electrons_per_atom": 1.1, "centre_eV": null, "lower_mark_eV": null, "upper_mark_eV": -0.4}, "B 2p": {"electrons_per_atom": 2.3, "centre_eV": null, "lower_mark_eV": null, "upper_mark_eV": -2.2}, "Se 4p": {"electrons_per_atom": 4.6, "centre_eV": -1.75, "lower_mark_eV": -4.8, "upper_mark_eV": -0.3}}, "shares_within_0.3_eV_of_the_valence_band_top_percent": {"Se 4p": 83, "Tl 6s": 7, "Tl 6p": 6, "B 2p": 1, "the rest": 3}, "shares_within_0.3_eV_of_the_conduction_band_bottom_percent": {"B 2p": 29, "Tl 6p": 27, "Se 4p": 20, "Tl 6s": 1, "the rest": 22}, "shares_of_the_highest_filled_state_percent": {"Se 4p": 95, "Tl 6p": 2, "the rest": 2}, "shares_of_the_lowest_empty_state_percent": {"Tl 6p": 27, "B 2p": 25, "Se 4p": 13, "Tl 6s": 1, "the rest": 34}}, "ground_state": {"method": "r²SCAN+rVV10", "program": "our DFT code", "energy_above_hull_meV_per_atom": 13, "magnetic_order": "none"}, "notes_on_the_results": {"notes": ["Part of Tl 6p lies far down, among the s bands, which pull its lower mark down to −12.8 eV, and can pull its centre too, which comes out at −3.00 eV, so neither is given as a value.", "Part of B 2p lies far down, among the s bands, which pull its lower mark down to −12.1 eV, and can pull its centre too, which comes out at −5.38 eV, so neither is given as a value.", "The highest energy at which K 3p holds most of the states is −13.45 eV, with no empty range between that and the next filled states."]}, "run_times": {"this_property": ["Our DFT code, r²SCAN+rVV10 single point with density of states (14 atoms, 60 k-points, 450-point k-mesh for the density of states): 52 s on 16 vCPUs (Intel Xeon)."]}}